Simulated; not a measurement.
{"formula": "YIn4I7", "space_group": "C2/m", "property": "relaxed structure and formation energy", "method": {"name": "r²SCAN+rVV10", "program": "our DFT code"}, "notes": ["A learned potential took the relaxation's first steps, and DFT finished it. No distortion of lower symmetry was looked for, except any that an order of spins or orbitals brings, so the crystal may be unstable against one.", "The values with spin–orbit coupling rest on a further run, with no atom moved. All the others leave it out. In our tests on six compounds, our DFT code and VASP differed by 0.01 eV per atom on average in the coupling's effect on the formation energy.", "The hull is built from a list of measured and predicted phases of these elements, in the same method. Most of those were relaxed by a learned potential and then loosely by DFT, which in a few left the potential's cell as it was.", "In our tests the cohesive energies of 22 transition metals missed by 0.4 eV per atom on average, and a compound carries its elements' errors in proportion.", "A label such as In1 counts that element's sites, in the structure's order.", "The formation energy is relative to hcp Y (ferromagnetic in r²SCAN+rVV10, unlike the real metal; the moments lower that metal by about 40 meV per Y atom), fcc In and solid I₂.", "Our list of phases has no other structure of this formula, so none was compared.", "The gap of a halide in r²SCAN+rVV10 is typically 25 to 35% too narrow, by our tests."], "structure": {"cell": {"a": 21.146, "b": 5.846, "c": 8.12, "beta": 105.59}, "sites": [["Y", "2a", 0, 0, 0], ["In", "4i", 0.3078, 0, 0.7561], ["In", "4i", 0.4246, 0, 0.3603], ["I", "2b", 0, 0.5, 0], ["I", "4i", 0.0799, 0, 0.3666], ["I", "4i", 0.1254, 0, 0.8902], ["I", "4i", 0.2765, 0, 0.3427]], "relaxed_in": "r²SCAN+rVV10", "before_relaxation": {"source": "a calculated one from the Alexandria database", "space_group": "C2/m", "cell": {"a": 22.536, "b": 5.882, "c": 8.424, "beta": 107.15}, "sites": [["Y", "2a", 0, 0, 0], ["In", "4i", 0.313, 0, 0.7304], ["In", "4i", 0.4203, 0, 0.3597], ["I", "2b", 0, 0.5, 0], ["I", "4i", 0.083, 0, 0.3565], ["I", "4i", 0.1149, 0, 0.8825], ["I", "4i", 0.2759, 0, 0.327]]}}, "values": {"formation_energy_eV_per_atom": -0.822, "energy_above_hull_meV_per_atom": 67, "cohesive_energy_eV_per_atom": 2.91, "band_gap_eV": 1.99, "gap_is_direct": false, "least_direct_gap_eV": 2.09, "density_g_per_cm3": 4.93, "volume_Å3_per_atom": 40.29, "magnetic_order": "none", "formation_energy_with_spin_orbit_eV_per_atom": -0.805, "band_gap_with_spin_orbit_eV": 1.93, "least_direct_gap_with_spin_orbit_eV": 2.01, "dimensions_of_bonding": 3, "is_polar": false, "nearest_neighbours_Å": {"Y–I": 2.92, "In–I": 3.1}, "neighbours": {"Y": "6 I (2 at 2.92, 2 at 3.00 and 2 at 3.02 Å) [YI₆ octahedron]", "In1": "3 I (1 at 3.24 and 2 at 3.40 Å) [InI₃, with angles of 79 and 118°; 5 more I at 4.01 to 4.08 Å]", "In2": "6 I (1 at 3.10, 2 at 3.56 and 3 at 3.69 Å) and 1 In at 3.38 Å [2 more I at 4.39 Å]", "I1": "2 Y at 2.92 Å (180° apart) and 2 In at 3.69 Å", "I2 and I3": "1 Y at 3.00 to 3.02 Å and 2 In at 3.56 to 3.69 Å", "I4": "4 In (1 at 3.10, 1 at 3.24 and 2 at 3.40 Å)"}, "lowest_mixture_of_other_formulas": [{"formula": "InI", "space_group": "Cmcm", "share_of_atoms": 0.667, "formation_energy_eV_per_atom": -0.522, "structure_is_from": "the Materials Project"}, {"formula": "YI3", "space_group": "R-3", "share_of_atoms": 0.333, "formation_energy_eV_per_atom": -1.624, "structure_is_from": "the Materials Project"}], "energy_above_that_mixture_meV_per_atom": 67}, "notes_on_the_results": {"notes": ["Through its 6 I, Y shares edges with 4 In, and corners with 2 Y (Y–I–Y 180°) and 4 In. Through its 3 I, In1 shares edges with 2 In, and corners with 5 In (In–I–In 92 to 118°). Through its 6 I, In2 shares edges with 2 Y and 2 In, and corners with 2 Y and 4 In (In–I–In 92 to 180°).", "The crystal's strongest bonds, judged by their lengths, formed layers before its relaxation, and now form a three-dimensional network. A bond that joins them, In–In, has shortened from 3.67 to 3.38 Å.", "No moments survive from a start with parallel spins.", "The band gap is indirect, from a point near k = (0, 0.45, 0) to Γ. The least direct gap lies at Γ. Here k is in the reciprocal axes of the conventional cell."], "on_the_method": {"known_error": "On compounds with a large volume per atom in our tests, it missed measured formation enthalpies by 0.06 eV per atom and volumes by 1.7% on average. Its competing phases and elements may have used any of our builds. Put on one zero, their energies agreed within 0.13 meV per atom in nine of ten, but about one magnetic run in fifty ended in another state."}}, "run_times": {"relaxation_and_ground_state": ["The learned potential PET-MAD, first guess at the structure, which DFT may not use (12 atoms): 14 s on 4 vCPUs (AMD EPYC).", "Our DFT code, r²SCAN+rVV10 single point, 2 runs (12 atoms): 18 s (15 k-points) and 20 s (24 k-points, spin-polarised) on 4 vCPUs (Intel Xeon).", "Our DFT code, r²SCAN+rVV10 relaxation, 2 runs (12 atoms): 15 s (100 k-points, 2 steps) and 66 s (24 k-points, 8 steps) on 16 vCPUs (Intel Xeon).", "Our DFT code, r²SCAN+rVV10 single point with band energies, 2 runs (12 atoms, 24 k-points): 8 s (bands at 75 k-points) and 9 s (bands at 21 k-points) on 16 vCPUs.", "Our DFT code, r²SCAN+rVV10+SOC single point with band energies (12 atoms, 15 k-points, bands at 12 k-points): 24 s on 16 vCPUs (Intel Xeon).", "Together these used 36 vCPU-minutes."]}}